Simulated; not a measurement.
{"formula": "Co2TeO3", "space_group": "C2/c", "property": "magnetic ordering temperature, exchange couplings and magnons", "method": {"name": "r²SCAN linear response, with a classical Monte Carlo", "program": "The DFT code and UppASD 6.0.2"}, "notes": ["The spins are turned slightly, with all the electrons free to relax, and the energy is mapped on E = −Σ J e·e over pairs of unit vectors, so a positive J favours parallel spins.", "The magnons are from linear spin-wave theory without anisotropy.", "The response leaves out the U with which the crystal was relaxed.", "The Curie–Weiss temperature is much rougher than an ordering temperature, and can have the wrong sign where couplings compete.", "A coupling's neighbours are the number of such pairs that an atom of its first site has, on average.", "With the same couplings, quantum spins S would have mean-field and Curie–Weiss temperatures (S + 1)/S times as large as these classical ones.", "The values leave out spin–orbit coupling.", "The remaining notes are on the crystal's structure and ground state.", "In our tests on oxides, the gap in r²SCAN with a U missed measured ones by 0.5 eV on average, and was about as often too wide as too narrow.", "r²SCAN+U can choose the wrong magnetic order, or give one to a crystal that really has none."], "structure": {"cell": {"a": 10.802, "b": 5.544, "c": 6.579, "beta": 121.24}, "sites": [["Co", "8f", 0.1817, 0.1299, 0.2776], ["Te", "4e", 0, 0.5805, 0.25], ["O", "4e", 0, 0.2216, 0.25], ["O", "8f", 0.2251, 0.4896, 0.3792]], "relaxed_in": "r²SCAN+U (U = 2.3 eV on Co)", "starting_structure": "a calculated one from the Alexandria database"}, "values": {"neel_temperature_K": 86, "mean_field_temperature_K": 166, "curie_weiss_temperature_K": -190, "model_keeps_the_order": true, "magnon_bandwidth_meV": 33, "fastest_magnon_speed_km_per_s": 14, "slowest_magnon_speed_km_per_s": 3.9, "mean_spins_with_what_they_induce_μB": {"Co": 2.88}, "chief_couplings": [{"pair": "Co–Co", "distance_Å": 2.84, "neighbours": 1, "spins": "opposed", "J_meV": -3.2}, {"pair": "Co–Co", "distance_Å": 3.25, "neighbours": 2, "spins": "parallel", "J_meV": -1.3}, {"pair": "Co–Co", "distance_Å": 3.59, "neighbours": 2, "spins": "opposed", "J_meV": -8.8}, {"pair": "Co–Co", "distance_Å": 3.75, "neighbours": 1, "spins": "opposed", "J_meV": -17.5}, {"pair": "Co–Co", "distance_Å": 3.99, "neighbours": 1, "spins": "parallel", "J_meV": -0.09}, {"pair": "Co–Co", "distance_Å": 5.94, "neighbours": 1, "spins": "opposed", "J_meV": -2.1}, {"pair": "Co–Co", "distance_Å": 6.58, "neighbours": 2, "spins": "opposed", "J_meV": -1.7}, {"pair": "Co–Co", "distance_Å": 6.58, "neighbours": 4, "spins": "half opposed", "J_meV": 0.1}]}, "ground_state": {"method": "r²SCAN+U", "program": "dft", "energy_above_hull_meV_per_atom": 250, "magnetic_order": "antiferromagnetic"}, "notes_on_the_results": {"notes": ["In this calculation it is an insulator.", "All of one atom's couplings add up to: Co +42.9 meV. In such a sum each counts as positive where it favours this order. The model fades them out between 7 and 14 Å, and each sum is of the faded ones, though the chief couplings are given whole. In the model, parallel spins lie 46 meV per spin above this order, with the structure held.", "In the model this order is stable against every small turn, so no spiral, canting or other order lies lower.", "The response is on a k-mesh of 80 points, with a smearing of 0.05 eV."]}, "run_times": {"this_property": ["r²SCAN single point (24 atoms, 48 k-points, spin-polarised, light settings): 24 s on 16 vCPUs (AMD EPYC).", "r²SCAN single point with exchange couplings (24 atoms, 80 k-points, spin-polarised): 4.7 min on 16 vCPUs (Intel Xeon).", "UppASD, classical Heisenberg Monte Carlo temperature scan with the model's ground state and spin waves (8 spins and 1,076 couplings per cell, supercells of some thousands of spins): 3.2 min on 2 vCPUs (AMD EPYC).", "Together these used 88 vCPU-minutes."]}}